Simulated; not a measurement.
{"step": "Al(CH3)3Cl* + NiCl* → Al(CH3)2Cl* + Ni(CH3)Cl*", "face": "NiAl(110)", "about": "Part of a network of reactions for the thermal atomic layer deposition of NiAl on itself. The slab was cut from the crystal at rev-vdW-DF2's lattice (a = 2.881 Å), and is 6.2 Å thick, with its lowest 50% of atoms held and Al and Ni outermost. In rev-vdW-DF2 it had the lowest surface energy of 8 endings of 5 low-index faces that aren't polar, each in its smallest cell, at chemical potentials midway between those of the film's equilibria with its two neighbouring solids. In rev-vdW-DF2's tests of this slab with Cl, CO and an adatom, a finer k-mesh than the energies' moved an energy of adsorption by up to 0.02 eV (1.2%), a wider cell (where the site was the same) by 0.01 eV (1.1%), and more held layers by 0.04 eV (2.9%), where the percentages are of those energies' mean size.", "method": "Plane-wave PAW DFT in our DFT code. rev-vdW-DF2 made the structures and vibrations, from starts that learned potentials proposed, and r²SCAN+rVV10, optB88-vdW and RPBE are single points on those structures. optB88-vdW is close kin to rev-vdW-DF2, so their agreement shows little, and RPBE has no dispersion, so it binds large fragments too weakly. A star marks what is adsorbed. Each fragment is alone in its cell on a clean face, where a film that grows is crowded and rough. Energies are electronic, with no zero-point energy unless they say so. The slab is Al32Ni32, with its lowest 32 atoms held, in a cell of 0.94 nm² by 25 Å, with a dipole correction. Its k-mesh is 2×2 shifted for structures and 3×3 for energies, which are extrapolated from a Gaussian smearing of 0.2 eV. Each energy had a search for lower electronic states. rev-vdW-DF2's also tested for a magnet, and the other methods have spin only where it found one. Wavenumbers are with the slab held still, so by the reduced mass the stretch of a bond to one of its atoms is too low, by up to about half where that atom is much the lighter. Reactants and products are each at their lowest found, and apart, from runs that aren't among those timed here. For a metal complex that any cycle doses, a whole silane, H2, O2, O3 and N2O, that is only among the forms in which it lands from the gas. Atoms count as bonded within 1.22 times the sum of their covalent radii plus 0.1 Å, and hollows of different stacking aren't told apart.", "search": "The learned potential PET-MAD began 36 scans and 80 guesses with the bonds half made, and refined the lowest. Another learned potential climbed from 32 copies of the lowest tops. DFT tried 3 of the lowest paths, and a lower one may exist. Moves between sites and conformers are taken to be faster than the step. One calculator jumped between all these structures, which is the likely cause of any warning on its trajectory's energy.", "known_errors": ["Against 15 barriers of small molecules on Ru, Rh, Ir and NiAl, derived from measurements (three are those of functionals that match molecular beams, one of them RPBE), the mean absolute error was 0.41 eV (46% of the mean size) in rev-vdW-DF2, 0.50 (55%) in r²SCAN+rVV10, 0.35 (39%) in optB88-vdW and 0.16 (18%) in RPBE. On average rev-vdW-DF2 put the 7 from the gas 0.56 eV (77%) too low, the 5 splittings on the surface 0.29 eV (31%) too low and the 3 recombinations 0.28 eV (22%) too high. In rev-vdW-DF2, 29 differences between them of over 0.2 eV (0.87 on average) were 58% off, and 86% had the right sign. So rev-vdW-DF2 missed our pass mark (0.2 eV and 25%, with differences under 50% off and 85% right in sign). RPBE met it. Trends between faces are barely tested. No measured case had a halogen, a precursor or a large ligand, or was on Mo or a silicide.", "In all 26 whole reactions that were checked against tabulated enthalpies (of metal halides, carbonyls and RuO₄), all four methods put the way from the gaseous precursor to the film too far uphill, by a mean 1.6 to 1.9 eV a molecule (47% to 57% of the mean size). Their spread doesn't show this error, and how it's shared among the steps is unknown.", "A random 162 steps were searched again on PET-MAD alone, about three times as hard and from another seed. In rev-vdW-DF2 its top was over 0.1 eV lower (about 14% of a typical barrier) in 24, and that much higher in 11. Only 10 of the lower ones were converged saddles that lead to the products, and those were at most 0.5 eV lower.", "As a test of the program alone, VASP made r²SCAN+rVV10 single points on the same structures for 1099 steps of smaller fragments without spin. Its barriers differed from our DFT code's by a mean 0.004 eV (0.6% of their mean size), and by at most 0.03."], "outcome": "On the lowest proposed path DFT couldn't converge this step's saddle, so the barrier is only an estimate, which may be too high or too low. The top is no stationary point: DFT relaxed it with its reacting coordinates held where PET-MAD's path was highest, and with springs on any other bond within the adsorbate that was about to part. Its distances from the slab were held too, as a first relaxation slid away from that point or was otherwise unsound. ", "reaction_energy_eV": {"rev-vdW-DF2": -0.89, "r²SCAN+rVV10": -1.04, "optB88-vdW": -0.8, "RPBE": -0.67, "range": "0.37 eV, 44% of their mean size (0.24 eV without RPBE)", "signs": "agree"}, "in_rev-vdW-DF2": {"apart": {"Al(CH3)3Cl*": "C to 1 Al; Cl to 1 Al", "NiCl*": "Ni to 2 Al and 2 Ni; Cl to 1 Al", "Al(CH3)2Cl*": "Al to 1 Al and 1 Ni; Cl to 1 Al", "Ni(CH3)Cl*": "Ni to 2 Al and 2 Ni; C to 1 Al; Cl to 1 Al"}, "at_the_top": {"bonds_to_the_slab_Å": {"Cl14–Al(s)": [2.41], "Cl14–Ni(s)": [2.52], "Ni15–Ni(s)": [2.31, 2.38], "Ni15–Al(s)": [2.44, 2.5]}, "own_bonds_Å": {"Al1–C2": 1.97, "Al1–C6": 1.99, "Al1–C10": 1.96, "Al1–Cl14": 2.54, "Ni15–Cl16": 2.08}, "bader_charge_e": -1.5, "bader_charges_e": {"Al1": 2.28, "C2": -0.7, "C6": -0.67, "C10": -0.71, "Cl14": -0.77, "Ni15": -0.31, "Cl16": -0.5}, "work_function_eV": {"clean": 4.89, "with_it": 5.68}, "d_band_centre_of_the_bonded_atoms_when_clean_eV": -1.53, "largest_move_of_a_slab_atom_Å": 0.19, "wavenumbers_cm-1": "9i 23 31 39 57 67 86 93 101 105 118 123 133 139 154 167 169 188 196 223 405 510 543 558 576 612 640 663 703 720 1058 1167 1172 1293 1371 1377 1391 1401 1404 2599 2889 2927 2955 2956 2984 2994 3008 3013", "structure_Å": "Al1 0.00 0.00 3.74; C2 -0.13 -1.19 5.30; H3 -0.90 -1.97 5.18; H4 -0.40 -0.61 6.20; H5 0.83 -1.69 5.52; C6 -1.68 0.63 2.87; H7 -2.13 1.54 3.30; H8 -1.32 0.92 1.83; H9 -2.46 -0.14 2.77; C10 1.55 1.18 3.52; H11 1.66 1.85 4.39; H12 1.47 1.85 2.64; H13 2.50 0.63 3.43; Cl14 0.59 -1.79 2.04; Ni15 4.42 2.07 1.53; Cl16 5.11 2.53 3.43; Al(s) -0.71 -1.50 0.03; Ni(s) 1.84 -1.53 -0.13; Al(s) 2.74 3.17 0.05; Al(s) 5.95 0.86 0.06; Ni(s) 5.30 3.35 -0.17; Ni(s) 3.43 0.72 -0.16"}}, "run_times": ["a search for a fragment's poses with the learned potential PET-MAD (78 atoms): 553 s on 16 vCPUs (AMD EPYC).", "a search for a step's saddles with the learned potential PET-MAD (80 atoms): 3,631 s on 16 vCPUs (AMD EPYC).", "rev-vdW-DF2 search for a saddle and its ends in our DFT code, with the learned potential PET-MAD choosing the steps (80 atoms): 4,060 s on 16 vCPUs (AMD EPYC).", "rev-vdW-DF2 relaxation of a slab in our DFT code (64 atoms): 23 s on 16 vCPUs (AMD EPYC).", "rev-vdW-DF2 single point on a slab in our DFT code, with a search for lower electronic states, 3 runs (64 to 80 atoms): 12 to 322 s each on 16 vCPUs (AMD EPYC).", "r²SCAN+rVV10 single point on a slab in our DFT code, with a search for lower electronic states, 2 runs (64 to 80 atoms): 68 to 163 s each on 16 vCPUs (AMD EPYC).", "optB88-vdW single point on a slab in our DFT code, with a search for lower electronic states, 2 runs (64 to 80 atoms): 25 to 67 s each on 16 vCPUs (AMD EPYC).", "RPBE single point on a slab in our DFT code, with a search for lower electronic states, 2 runs (64 to 80 atoms): 17 to 39 s each on 16 vCPUs (AMD EPYC).", "searches for saddles and their ends with a learned potential, and not DFT (80 atoms): 21 s on one shared H100.", "rev-vdW-DF2 relaxation of a held top in our DFT code, with the learned potential PET-MAD choosing the steps (80 atoms): 69 s on 16 vCPUs (AMD EPYC).", "rev-vdW-DF2 force constants of an adsorbate by finite differences in our DFT code, 3 runs (80 atoms): 401 to 580 s each on 16 vCPUs (AMD EPYC)."]}